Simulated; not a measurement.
{"formula": "AgBiZnO4", "space_group": "Imma", "property": "Seebeck coefficient against doping and temperature", "of": {"carriers": "holes"}, "method": {"name": "Boltzmann equation at a constant relaxation time, on r²SCAN's bands with spin–orbit coupling", "program": "The DFT code and BoltzTraP2 26.3.1", "known_error": "In our tests on six undoped semimetals at 300 K, it had the wrong sign in four, and missed the measured coefficients by 9 to 177 μV/K. In later tests with the DFT code on ScAs and WSi₂, whose bands overlap by over 1 eV, it had the right signs, and missed their small coefficients by up to 7 μV/K. In our tests on 18 doped crystals with gaps under 1 eV in r²SCAN, it missed 76 measured coefficients by 24 μV/K in the median, and nine in ten by under 100."}, "notes": ["BoltzTraP2 interpolated the bands from 232 k-points that symmetry leaves distinct, and misses further points near the edges by about 1 meV.", "Each mass is that of one parabolic band with as many holes and the same conductivity or Seebeck coefficient. Those are of the holes alone, and count the undoped crystal's own among them.", "The values without an axis are for grains of all orientations side by side.", "While one sign of carrier conducts, the coefficient depends on how the relaxation time changes with energy, and not on its length. The second set of values has scattering in proportion to the density of states, which in doped crystals missed measurements by more, nearly always falling short, and sometimes had the wrong sign. Among undoped semimetals it had the measured sign in CoSi, NbP, NbAs, TaAs and ScAs, but on r²SCAN's bands not in Fe₂VAl.", "Doping only moves the Fermi level in the static crystal's bands, which is crude at 10²¹ per cm³. Phonon drag and polarons are left out, and whether the crystal can be so doped or so heated isn't calculated.", "The remaining notes are on the crystal's structure and ground state.", "r²SCAN puts Cu's and Ag's filled d levels too high, so such a compound's gap is typically 0.8 to 1.5 eV too narrow, and can close."], "caution": "Some of these results are doubtful; see the notes after them.", "values": {"net_doping_per_cm3": [1e+18, 1e+19, 1e+20, 1e+21], "seebeck_coefficient_microvolt_per_K": {"300 K": [-32, -30, -11, 83], "600 K": [-59, -58, -53, 14], "900 K": [-69, -69, -67, -32]}, "seebeck_coefficient_with_scattering_by_density_of_states_microvolt_per_K": {"300 K": [-72, -73, -85, -156], "600 K": [-69, -70, -75, -118], "900 K": [-65, -66, -70, -101]}, "seebeck_coefficient_by_axis_microvolt_per_K": {"a": {"300 K": [-16, -14, 11, 93], "600 K": [-51, -50, -44, 20], "900 K": [-63, -63, -61, -31]}, "b": {"300 K": [-34, -32, -7, 106], "600 K": [-65, -65, -57, 36], "900 K": [-78, -77, -74, -19]}, "c": {"300 K": [-43, -43, -33, 46], "600 K": [-60, -60, -58, -9], "900 K": [-68, -68, -67, -44]}}, "conductivity_over_relaxation_time_1e18_per_ohm_m_s": {"300 K": [6.0, 6.0, 5.6, 7.2], "600 K": [11, 11, 11, 9.1], "900 K": [17, 17, 16, 13]}, "conductivity_over_relaxation_time_by_axis_1e18_per_ohm_m_s": {"a": {"300 K": [6.2, 6.2, 6.0, 9.2], "600 K": [11, 11, 11, 9.8], "900 K": [16, 16, 16, 13]}, "b": {"300 K": [4.5, 4.4, 4.2, 5.9], "600 K": [9.7, 9.6, 9.0, 7.9], "900 K": [16, 16, 15, 12]}, "c": {"300 K": [7.3, 7.2, 6.7, 6.6], "600 K": [13, 13, 12, 9.6], "900 K": [19, 19, 18, 14]}}, "undoped_seebeck_coefficient_microvolt_per_K": {"300 K": -32, "600 K": -59, "900 K": -69}, "undoped_seebeck_coefficient_with_scattering_by_density_of_states_microvolt_per_K": {"300 K": -71, "600 K": -69, "900 K": -65}, "undoped_seebeck_coefficient_by_axis_microvolt_per_K": {"a": {"300 K": -17, "600 K": -51, "900 K": -63}, "b": {"300 K": -35, "600 K": -65, "900 K": -78}, "c": {"300 K": -43, "600 K": -60, "900 K": -68}}, "undoped_conductivity_over_relaxation_time_1e18_per_ohm_m_s": {"300 K": 6.0, "600 K": 11, "900 K": 17}, "undoped_conductivity_over_relaxation_time_by_axis_1e18_per_ohm_m_s": {"a": {"300 K": 6.2, "600 K": 11, "900 K": 16}, "b": {"300 K": 4.5, "600 K": 9.7, "900 K": 16}, "c": {"300 K": 7.3, "600 K": 13, "900 K": 19}}, "undoped_carriers_of_each_sign_per_cm3": {"300 K": 1.2e+20, "600 K": 2.4e+20, "900 K": 3.8e+20}, "fermi_level_below_the_valence_band_top_eV": {"300 K": [-0.05, -0.05, -0.04, 0.01], "600 K": [-0.13, -0.12, -0.11, -0.04], "900 K": [-0.19, -0.19, -0.18, -0.1]}, "conductivity_mass_in_electron_masses": {"300 K": [5.1, 5.2, 5.2, 5.8], "600 K": [7.9, 7.9, 7.9, 8.3], "900 K": [10, 10, 10, 10]}, "seebeck_mass_in_electron_masses": {"300 K": [8.4, 8.4, 8.4, 7.8], "600 K": [6.8, 6.8, 6.8, 6.6], "900 K": [6.0, 6.0, 6.0, 5.9]}, "highest_power_factor_over_relaxation_time_1e10_W_per_m_K2_s": {"300 K": 4.9, "600 K": 0.19}, "doping_at_that_power_factor_per_cm3": {"300 K": 1e+21, "600 K": 1e+21}, "seebeck_coefficient_at_that_power_factor_microvolt_per_K": {"300 K": 83, "600 K": 14}, "overlap_of_these_bands_eV": 0.06}, "structure": {"cell": {"a": 6.229, "b": 6.68, "c": 9.258}, "sites": [["Ag", "4e", 0, 0.25, 0.657], ["Bi", "4a", 0, 0, 0], ["Zn", "4c", 0.25, 0.25, 0.25], ["O", "8h", 0, 0.0414, 0.2242], ["O", "8i", 0.2252, 0.25, 0.0069]], "relaxed_in": "r²SCAN", "starting_structure": "a calculated one from the Alexandria database"}, "ground_state": {"method": "r²SCAN", "program": "dft", "energy_above_hull_meV_per_atom": 80, "magnetic_order": "none"}, "notes_on_the_results": {"notes": ["The undoped crystal's own electrons and holes change the coefficient by 10 μV/K or more up to 10²¹ per cm³ at 300 K, up to 10²¹ at 600 K and up to 10²¹ at 900 K, and the second set's often at heavier doping and lower temperature too. Those values, of which some even have their sign reversed, hang on the overlap, and on giving electrons and holes the same relaxation time. r²SCAN can close a real gap. HSE06 gives these bands a gap of 0.37 eV.", "The holes are so heavy that they may hop rather than move in bands, which the calculation assumes.", "The bands have an overlap of 0.06 eV, against an overlap of 0.08 eV without spin–orbit coupling. A narrow gap or an overlap can change much with the method, and these results with it.", "Within 0.3 eV of their top, the valence bands have maxima at the zone-boundary point k = (0, 0.5, 0.5) (2 valleys), at the zone-boundary point k = (0.5, 0, 0.5) (2 valleys), at a point near k = (0.24, 0.21, 0) (4 valleys, 0.10 eV lower), at a point near k = (0.01, 0, 0.58) (2 valleys, 0.15 eV lower) and further off at other points. Here k is in the reciprocal axes of the conventional cell. Valleys with a barrier of under 15 meV between them count as one.", "If the real crystal has a gap, even HSE06 may leave it too narrow or closed, since the structure was relaxed without one, which can move the bonds that set it.", "The undoped values hang on the overlap, and the coefficient above all on the assumption that electrons and holes have the same relaxation time.", "The highest power factor is sought among the dopings of 10¹⁷ to 10²¹ per cm³ that give the coefficient the carriers' own sign, and leave the Fermi level within 0.5 eV of the overlap. At 300 and 600 K it is still rising at one of those limits. At 900 K there is no such doping. At 300 and 600 K its coefficient is under 100 μV/K in size, so the carriers' own conduction of heat would leave a poor thermoelectric.", "The remaining notes are on the crystal's structure and ground state.", "Spin–orbit coupling takes the ground state's density of states at the Fermi level from 0.08 to 0.00 per eV per atom."]}, "run_times": {"this_property": ["r²SCAN+SOC single point with band energies, 3 runs (14 atoms, 288 k-points): from 36 s (bands at 38 k-points) to 76 s (bands at 55 k-points) on 16 vCPUs (Intel Xeon), summing to 2.7 min.", "BoltzTraP2, band interpolation and Boltzmann transport (14 atoms, 9 bands, 232 irreducible k-points): 5 s on 4 vCPUs (AMD EPYC).", "BoltzTraP2, band interpolation and search for valleys (14 atoms, 9 bands, 232 irreducible k-points): 3 s on 4 vCPUs (AMD EPYC).", "Together these used 44 vCPU-minutes."]}}